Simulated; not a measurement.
{"formula": "Ba2FeSbS5", "space_group": "Pnma", "property": "refractive index and optical absorption", "method": {"name": "r²SCAN+rVV10 by independent particles, moved to HSE06's gap, without excitons, local fields, phonons or spin–orbit coupling", "program": "dft", "known_error": "We have no test on magnets, and in our tests on 54 other crystals with direct gaps over 1.2 eV, it missed the refractive index measured below the gap by 3% on average."}, "notes": ["In a magnet one shift for all transitions is crude, and those within an ion's own shell, which colour many such crystals, are missing. If p, d or f levels of Sb form a band edge, spin–orbit coupling mixes them, which can brighten a weak or forbidden transition, though not one that parity forbids, and can shrink the spread between polarisations.", "HSE06 can open a false gap in a magnetic chalcogenide, pnictide or intermetallic compound of V, Cr, Fe, Co or Ni that is really a metal, or make a real gap far too wide: in one of our tests three times the measured one.", "The onsets share the error of HSE06's gap. In our tests on 44 magnetic insulators of 3d metals, HSE06 missed the measured gap, mostly an edge of absorption, by 0.7 eV on average, and was usually too wide.", "The remaining notes are on the crystal's structure and ground state.", "Without a U, the gap in r²SCAN+rVV10 of a compound with moments on an open d shell can be several times too narrow.", "r²SCAN+rVV10 can choose the wrong magnetic order, or give one to a crystal that really has none."], "caution": "Some of these results are doubtful; see the notes after them.", "values": {"refractive_index_at_long_wavelengths": 2.48, "electronic_permittivity": 6.14, "refractive_index_at_589_nm": 2.74, "refractive_index_at_589_nm_by_polarisation": {"along a": 2.72, "along b": 2.74, "along c": 2.75}, "birefringence_at_long_wavelengths": 0.022, "birefringence_at_589_nm": 0.037, "abbe_number": null, "onset_of_direct_absorption_at_1_per_μm_eV": 2.38, "onset_above_band_gap_eV": 0.11, "onset_of_direct_absorption_at_10_per_μm_eV": 2.65, "direct_absorption_at_589_nm_per_μm": 0, "efficiency_of_an_ideal_solar_cell_0.5_μm_thick_by_direct_absorption_percent": 14.4}, "structure": {"cell": {"a": 12.098, "b": 8.846, "c": 8.905}, "sites": [["Ba", "8d", 0.1768, 0.0076, 0.1202], ["Fe", "4c", 0.4051, 0.25, 0.3282], ["Sb", "4c", 0.4781, 0.25, 0.9793], ["S", "4c", 0.0063, 0.25, 0.9665], ["S", "4c", 0.2256, 0.25, 0.3843], ["S", "4c", 0.2892, 0.25, 0.8815], ["S", "8d", 0.0544, 0.5489, 0.678]], "relaxed_in": "r²SCAN+rVV10", "starting_structure": "a measured one from the Crystallography Open Database"}, "ground_state": {"method": "r²SCAN+rVV10", "program": "dft", "energy_above_hull_meV_per_atom": 0, "magnetic_order": "antiferromagnetic"}, "notes_on_the_results": {"notes": ["Every transition is moved up by 0.96 eV, which makes the least direct gap 2.30 eV, as in HSE06. The band gap in HSE06 is 2.26 eV, and without phonons nothing is absorbed between the two.", "The transition across r²SCAN+rVV10's least direct gap is weak: its Kane energy 2|p|²/m is 0.01 eV, as a mean over polarisations (0.02 along a, 0.00 along b and 0.02 along c). The first transition at that point whose mean Kane energy is 1 eV or more lies 1.51 eV higher.", "Some polarisation reaches 1 per μm at 2.35 eV, and at 2.44 eV all of them do, a spread of 0.09 eV. By axis, it is first reached at 2.42 eV along a, 2.37 eV along b and 2.39 eV along c.", "Up to 9 eV, the mean ε₂, smoothed, has peaks of 3.1 at 2.9 eV, 6.5 at 5.0 eV and 7.4 at 7.5 eV.", "The mean index rises by 0.3529 from 656 to 486 nm, for an Abbe number of 4.9, which doesn't count, since the crystal absorbs at or near those wavelengths.", "Sunlight (AM1.5G) offers 9.5 mA/cm² above the band gap of 2.26 eV, of which a film 500 nm thick on a mirror, with no reflection at its front, absorbs 8.0. With only the radiative loss of a perfect absorber with that gap, a film's efficiency would be 14.4%.", "The order of its spins splits polarisations that the given structure makes alike, so the spread of the onsets is unsure, and the birefringence may owe something to that order."]}, "run_times": {"this_property": ["HSE06 single point with band energies (72 atoms, 2 k-points, bands at 1 k-point, spin-polarised): 66 min on 32 vCPUs (Intel Xeon).", "r²SCAN+rVV10 single point with independent-particle optics (72 atoms, 24 k-points, 460 empty bands, spin-polarised): 2.0 h on 32 vCPUs (AMD EPYC).", "r²SCAN+rVV10 single point with independent-particle optics (72 atoms, 24 k-points, 1 k-point for the optics, 227 empty bands, spin-polarised): 26 min on 16 vCPUs (Intel Xeon).", "Together these used 106 vCPU-hours."]}}